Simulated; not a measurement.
{"material": "amorphous Ta₅₆Ti₂₉Ba₁₅ oxide", "family": "optical oxide films and glasses", "design": {"base": "Ta", "second": "Ba", "second_percent": 15, "third": "Ti", "third_percent": 29, "fourth": null, "fourth_percent": 0}, "nominal_atomic_percent": {"Ba": 4.79, "O": 68.05, "Ta": 17.89, "Ti": 9.27}, "method": "One cell of this glass, which learned potentials quenched from the melt and DFT then relaxed. One cell's values scatter about the glass's. Springs kept the hot anions from pairing. So fast a quench leaves more disorder than a real glass has, and the composition may really crystallise or unmix. VASP then calculated the cells in r²SCAN+rVV10 at one k-point, without spin. A cell counts as relaxed if no force is over 0.15 eV/Å. A learned potential proposes how the ions follow a strain or a field, and directions in which it slides are pinned. That can leave one cell's modulus a fifth too high. The moduli are Voigt's averages, an upper bound. Neighbours are counted within 1.32 times the cation's usual distance to its three nearest anions, and their means are over the cations. The mean bond length averages each kind of bond's median. The formation energy is from the elements' crystals and molecules, whose runs had their own cutoff and k-meshes, with no correction. The electrons' responses are plain r²SCAN's. The spectrum is of independent electrons on a finer mesh, with the empty bands raised by HSE06's shift. Tauc's line is fitted where α is 30,000 to 200,000 per cm, and no gap is given where it ends well below the cells' lowest transitions. The index is at 633 nm, from ε∞ in a finite field, with that spectrum's dispersion.", "check_against_measurements": {"summary": "Against measurements on dense films and bulk glasses of oxides and oxynitrides, this method's mean error, and its root-mean-square error in a change, were: density 1% low and 5% (45 cases); Young's modulus 18% low and 21% (29 cases); index 1% high and 3% (34 cases); dielectric constant κ 3% low and 37% (76 cases); Tauc gap 13% low and 23% (31 cases, and 1 with no value). Over amorphous materials of all sorts, they were 1% high and 2% for 50 bond lengths, and 1% high and 13% for 53 coordination numbers. No formation energy or thermal conductivity was compared.", "properties": {"density": {"bar": "met", "least_change_taken_as_resolved": "12%"}, "Young's modulus": {"bar": "missed, with an error in a change of 21% (23% among films), against a bar of 11% and 64% for predicting no change", "least_change_taken_as_resolved": "26%"}, "refractive index": {"bar": "missed, with an error in a change of 4.1% among films, against a bar of 3.5% and 19% for predicting no change", "least_change_taken_as_resolved": "7%"}, "dielectric constant κ": {"bar": "missed, with an error in a change of 37% (45% among films), against a bar of 15% and 90% for predicting no change", "least_change_taken_as_resolved": "57%"}, "Tauc gap": {"bar": "missed, with an error in a change of 23%, against a bar of 9% and 39% for predicting no change", "least_change_taken_as_resolved": "26%"}, "mean bond length": {"bar": "missed, with an error in a change of 2.7% among films, against a bar of 2% and 22% for predicting no change", "least_change_taken_as_resolved": "4%"}, "mean coordination number": {"bar": "missed, with an error in a change of 13% (15% among films), against a bar of 10% and 69% for predicting no change", "least_change_taken_as_resolved": "17%"}}}, "atoms_in_the_cell": {"Ba": 5, "O": 68, "Ta": 18, "Ti": 9}, "density_g_per_cm3": 6.623, "youngs_modulus_gpa": 91.783, "mean_coordination": 6.312, "mean_bond_length_angstrom": 2.208, "formation_energy_ev_per_atom": -3.175, "static_dielectric_constant": 19.141, "refractive_index": 2.119, "tauc_gap_ev": 4.431, "bulk_modulus_gpa": 74.798, "shear_modulus_gpa": 35.424, "electronic_dielectric_constant": 4.303, "hse06_gap_between_levels_at_gamma_ev": 4.385, "failures": [], "structure_from_the_learned_potential": {"cubic_cell_side_angstrom": 11.144, "positions_angstrom": {"Ba": [[6.191, 6.777, 9.403], [5.071, 10.857, 9.678], [2.612, 4.782, 3.23], [3.67, 8.907, 1.935], [8.212, 9.382, 4.458]], "O": [[7.32, 4.611, 10.201], [8.876, 5.386, 7.704], [0.1, 9.372, 3.013], [4.337, 6.615, 3.318], [9.542, 4.482, 1.635], [9.804, 9.862, 10.552], [7.487, 9.13, 9.573], [2.491, 7.364, 7.836], [0.687, 2.166, 0.055], [10.463, 4.471, 9.966], [1.307, 10.831, 1.026], [8.51, 4.436, 4.806], [3.168, 6.48, 0.846], [4.447, 0.596, 0.96], [5.856, 9.176, 0.693], [3.19, 2.414, 5.221], [7.11, 5.079, 2.556], [0.111, 2.888, 2.413], [5.317, 1.743, 7.147], [9.578, 7.088, 5.735], [3.324, 8.95, 9.978], [0.589, 8.118, 5.321], [0.039, 10.738, 5.737], [3.549, 5.905, 5.769], [8.974, 9.254, 1.751], [5.92, 2.211, 10.425], [8.982, 2.455, 10.985], [3.664, 10.967, 6.941], [1.361, 4.667, 7.587], [10.292, 3.112, 7.485], [0.981, 6.88, 2.63], [10.135, 6.724, 0.612], [7.591, 0.453, 8.534], [0.897, 8.505, 0.188], [4.789, 8.119, 6.514], [10.952, 6.792, 7.977], [4.021, 3.777, 7.259], [1.161, 4.745, 0.721], [2.767, 2.22, 2.038], [4.601, 0.068, 4.13], [7.313, 2.983, 7.811], [10.195, 0.545, 1.684], [2.794, 9.393, 4.779], [8.6, 2.6, 3.202], [9.277, 6.972, 3.187], [3.32, 1.63, 9.114], [1.405, 1.591, 7.073], [7.044, 7.001, 5.033], [6.801, 2.536, 1.629], [6.349, 10.555, 6.155], [10.193, 0.469, 8.325], [7.566, 7.187, 0.528], [6.429, 5.425, 7.081], [7.599, 0.08, 0.29], [9.253, 9.173, 7.446], [3.943, 3.843, 0.379], [6.713, 2.447, 5.266], [7.559, 0.177, 3.013], [10.801, 2.374, 4.987], [5.689, 4.625, 4.807], [3.856, 5.503, 9.231], [1.463, 6.398, 10.056], [8.834, 0.859, 6.012], [0.696, 9.285, 8.295], [4.943, 2.763, 3.038], [0.015, 5.131, 4.368], [1.778, 0.439, 3.598], [5.381, 8.724, 4.185]], "Ta": [[7.621, 9.228, 0.325], [3.441, 1.419, 3.732], [8.578, 6.096, 1.7], [5.109, 6.845, 4.927], [2.959, 5.587, 7.535], [8.301, 1.118, 1.71], [6.842, 3.459, 3.493], [7.146, 0.99, 6.752], [4.889, 2.338, 1.018], [1.77, 8.229, 9.434], [5.797, 3.687, 6.576], [8.21, 5.839, 5.969], [10.724, 1.332, 6.717], [3.286, 1.672, 7.349], [10.787, 9.835, 1.122], [10.632, 4.826, 8.197], [4.507, 9.758, 5.597], [7.542, 2.906, 9.802]], "Ti": [[10.209, 3.496, 3.829], [9.037, 10.296, 8.872], [10.955, 6.897, 4.074], [10.841, 8.29, 7.041], [1.06, 9.971, 4.486], [2.878, 5.213, 10.883], [1.084, 1.396, 1.638], [10.747, 3.556, 0.448], [0.723, 6.655, 0.779]]}}, "structure_relaxed_by_dft": {"cubic_cell_side_angstrom": 11.105, "positions_angstrom": {"Ba": [[6.258, 6.702, 9.338], [5.062, 10.782, 9.612], [2.618, 4.761, 3.207], [3.666, 8.926, 1.94], [8.204, 9.36, 4.506]], "O": [[7.351, 4.533, 10.18], [8.781, 5.419, 7.742], [0.105, 9.325, 3.013], [4.339, 6.608, 3.296], [9.577, 4.456, 1.713], [9.784, 9.847, 10.507], [7.483, 9.119, 9.497], [2.373, 7.373, 7.733], [0.704, 2.126, 0.02], [10.409, 4.425, 9.952], [1.339, 10.749, 1.022], [8.495, 4.385, 4.784], [3.119, 6.485, 0.844], [4.447, 0.54, 0.95], [5.82, 9.132, 0.627], [3.182, 2.414, 5.211], [7.102, 5.041, 2.523], [0.165, 2.834, 2.402], [5.269, 1.734, 7.117], [9.577, 7.004, 5.747], [3.287, 8.919, 9.896], [0.557, 8.127, 5.31], [0.07, 10.756, 5.729], [3.537, 5.874, 5.727], [8.949, 9.2, 1.73], [5.908, 2.192, 10.377], [8.977, 2.423, 11.004], [3.608, 10.936, 6.949], [1.309, 4.701, 7.536], [10.189, 3.149, 7.441], [0.976, 6.849, 2.6], [10.088, 6.658, 0.555], [7.606, 0.564, 8.566], [0.864, 8.45, 0.162], [4.757, 8.07, 6.527], [10.852, 6.831, 8.061], [3.957, 3.757, 7.28], [1.179, 4.706, 0.702], [2.798, 2.196, 1.989], [4.612, 0.065, 4.171], [7.25, 3.003, 7.752], [10.181, 0.519, 1.668], [2.788, 9.355, 4.775], [8.583, 2.556, 3.179], [9.24, 6.966, 3.177], [3.3, 1.612, 9.151], [1.374, 1.665, 7.096], [7.05, 6.958, 5.003], [6.769, 2.481, 1.633], [6.314, 10.504, 6.245], [10.169, 0.526, 8.318], [7.548, 7.158, 0.522], [6.35, 5.423, 7.008], [7.564, 0.079, 0.267], [9.205, 9.195, 7.364], [3.979, 3.865, 0.371], [6.669, 2.413, 5.242], [7.527, 0.124, 3.008], [10.765, 2.395, 4.962], [5.666, 4.59, 4.761], [3.855, 5.569, 9.173], [1.446, 6.346, 9.997], [8.797, 0.845, 5.988], [0.623, 9.308, 8.298], [4.926, 2.741, 3.019], [0.025, 5.119, 4.331], [1.798, 0.424, 3.563], [5.389, 8.709, 4.219]], "Ta": [[7.598, 9.192, 0.296], [3.459, 1.414, 3.727], [8.57, 6.065, 1.687], [5.112, 6.834, 4.91], [2.925, 5.608, 7.491], [8.28, 1.084, 1.714], [6.833, 3.423, 3.47], [7.121, 1.016, 6.758], [4.858, 2.298, 0.998], [1.719, 8.208, 9.383], [5.719, 3.668, 6.53], [8.18, 5.783, 5.961], [10.671, 1.37, 6.677], [3.25, 1.698, 7.38], [10.755, 9.782, 1.123], [10.563, 4.847, 8.193], [4.485, 9.739, 5.641], [7.552, 2.821, 9.753]], "Ti": [[10.186, 3.505, 3.771], [9.048, 10.293, 8.838], [10.925, 6.891, 4.044], [10.784, 8.283, 7.031], [1.068, 9.945, 4.478], [2.9, 5.213, 10.828], [1.122, 1.362, 1.598], [10.709, 3.498, 0.451], [0.725, 6.595, 0.746]]}}, "run_times": ["melt and quench on the learned potential PET-MAD-S 1.6 (with VASP's single points, to correct its pressure), 6 runs (100 to 103 atoms): 4,367 to 10,646 s each on 4 vCPUs (AMD EPYC, Intel Xeon).", "r²SCAN+rVV10 relaxation in VASP, 6 runs (100 to 103 atoms): 562 to 2,664 s each on 16 vCPUs (AMD EPYC, Intel Xeon).", "r²SCAN response to a field in VASP, 4 runs (100 to 101 atoms): 2,208 to 2,983 s each on 16 vCPUs (AMD EPYC).", "r²SCAN+rVV10 force constants in VASP, 4 runs (100 to 101 atoms): 510 to 1,164 s each on 16 vCPUs (AMD EPYC, Intel Xeon).", "r²SCAN+rVV10 elastic constants in VASP, 6 runs (100 to 103 atoms): 1,360 to 2,057 s each on 16 vCPUs (AMD EPYC, Intel Xeon).", "HSE06 levels in VASP, 4 runs (100 to 101 atoms): 368 to 752 s each on 16 vCPUs (AMD EPYC, Intel Xeon).", "r²SCAN optical spectrum in VASP, 4 runs (100 to 101 atoms): 876 to 1,280 s each on 16 vCPUs (AMD EPYC, Intel Xeon).", "r²SCAN response to a field in VASP (again, by damped steps, as the Born charges had missed their sum rule) (101 atoms): 2,784 s on 16 vCPUs (Intel Xeon)."]}